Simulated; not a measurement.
{"material": "amorphous SiO₂/largely crystalline HfO₂ with an oxide layer of 75% Nb and 25% Ac", "family": "dipole layers between amorphous silica and largely crystalline hafnia", "design": {"dopant": "Ac", "codopant": "Nb", "share": 75}, "added_cations_1e14_per_cm2": {"Ac": 1.81, "Nb": 5.44}, "method": "Learned potentials made this structure. NEP89 quenched the two films, and PET-MAD relaxed them, and then, with every mass set to 25 u, melted the middle of the stack at 5000 K, held it at 3200 K for 4.5 ps, cooled it to 1400 K in 9 ps and then to 100 K, and relaxed it. r²SCAN at 500 eV (PAW, Γ point, dipole correction) then relaxed it for up to 12 steps, towards 0.12 eV/Å. Atoms tagged 0 stayed where the potentials put them, and those tagged 2 moved as one body. The undoped stacks' and crystalline oxides' values were calculated beforehand in the DFT code, with the same PAW files. A threshold shift is the vacuum step of a blank, which is the same stack with a layer of HfO₂, less this stack's.", "check_against_measurements": "This method missed its check: for six elements, differences between mean shifts were 0.32 V off, where 0.25 was allowed and predicting no change gives 0.44. That supports a large change's direction, and not its size. The other quantities are unchecked. No measured shift was compared for Ac. No measured shift was compared for Nb.", "limits": "There is no silicon channel, gate metal or fixed charge, and the layer was put at the interface by hand. The potentials have no explicit long-range electrostatics. PET-MAD's energies favour large dipoles more than r²SCAN's do, so it probably exaggerates differences between layers. The slab's free faces can set its gap. The melt's height is fixed by an assumed volume for each oxide, which the added thickness mostly repeats.", "note": "This is one small glass. Its step scatters from glass to glass by 0.6 to 1.2 V, depending on the layer, so only the mean of many is a prediction. A state's shares are as the DFT code divides it among the atoms, and another division would give other shares.", "zero_of_the_shifts": "The blank only adds HfO₂ to HfO₂, which should shift nothing, yet its vacuum step lies 0.26 ± 0.05 V from that of the stack with no layer, for an unknown cause. So the zero of these shifts is unsure by about that much, and those from the blank were mostly more negative than the measured ones. This layer's mean shift is negative from the blank and positive from the stack with no layer, so the calculation doesn't show which way it moves a threshold.", "threshold_shift_of_all_cells_V": {"mean": -0.181, "standard_error": 0.074, "cells": 128, "mean_from_the_stack_with_no_layer": 0.084}, "r2SCAN": {"vacuum_step_hafnia_less_silica_eV": -0.007, "slab_gap_eV": 2.907, "highest_filled_state_shares": {"O": 0.95, "Si": 0.0, "Hf": 0.04, "Nb": 0.01, "Ac": 0.0}, "lowest_empty_state_shares": {"O": 0.55, "Si": 0.45, "Hf": 0.0, "Nb": 0.0, "Ac": 0.0}, "threshold_shift_V": -1.817, "largest_force_left_eV_per_angstrom": 0.111, "dopants": {"Ac": {"effective_coordination_number": 5.02, "oxygen_bond_angstrom": 2.484, "share_of_its_oxygens_on_Si": 0.18, "share_of_its_oxygens_on_Hf": 0.45}, "Nb": {"effective_coordination_number": 4.94, "oxygen_bond_angstrom": 1.933, "share_of_its_oxygens_on_Si": 0.28, "share_of_its_oxygens_on_Hf": 0.44}}, "Si_O_Si_bridges": 43, "oxygens_on_one_Si": 9, "O_O_bonds": 0}, "structure_from_the_learned_potentials": {"cell_angstrom": [10.5, 10.5, 30.0], "elements": "O Si O O O O O O Si Si O O O Si O O O Si O O Si O O O Si Si O Si Si Si Si O O O O O O Si Si O Si O Si O O O O O Si Si O O O Si O O O Si O O Si O Si O O Si Si O O O O O Hf O O O Hf O O O O O O O O O Hf O Hf O O O O O O O Hf O O O O O Hf O Hf O O O Hf O Hf Hf Hf O O O Hf O Hf Hf O O O Hf Hf O Hf O Hf O O Hf O O O Hf O Hf Hf Hf O Hf O O O O Nb O O O Nb O Nb O O O O O O Nb Nb Ac O O O Nb O Ac O O", "tags": "11000011000111110101000110110001100010001001010111000100100101010110100021211122221122221212212211122111121222221212111121122122212211111212211111111111111111111111111111", "positions_angstrom": [[6.233, 2.52, 12.729], [0.355, 1.629, 9.123], [7.84, 9.416, 5.867], [8.157, 5.403, 7.657], [1.144, 0.239, 6.114], [3.814, 4.537, 5.855], [7.797, 9.42, 10.429], [6.778, 1.02, 9.858], [5.002, 1.686, 6.39], [2.759, 5.348, 6.817], [5.724, 2.92, 5.644], [3.735, 3.505, 12.576], [5.111, 9.517, 10.395], [4.947, 10.02, 11.947], [7.682, 6.925, 10.733], [6.464, 10.206, 12.481], [7.448, 3.324, 9.165], [9.3, 6.69, 10.69], [1.737, 1.59, 8.236], [4.072, 8.903, 12.687], [8.158, 5.497, 6.029], [0.932, 2.723, 5.916], [3.029, 6.828, 6.236], [9.426, 5.252, 9.818], [9.944, 2.005, 12.074], [9.995, 9.21, 8.92], [10.006, 8.089, 10.141], [7.39, 3.639, 12.803], [6.322, 9.556, 6.433], [4.019, 7.942, 6.851], [8.679, 4.283, 8.707], [5.301, 5.807, 10.19], [9.945, 6.463, 12.169], [1.177, 5.092, 6.716], [6.14, 9.698, 8.051], [0.122, 8.522, 5.871], [7.148, 4.587, 11.527], [4.744, 5.787, 8.713], [5.435, 4.437, 6.098], [9.903, 0.354, 8.969], [6.474, 6.013, 11.278], [5.652, 0.36, 5.773], [0.051, 3.935, 6.494], [6.458, 4.104, 18.025], [9.838, 3.474, 7.889], [5.061, 2.921, 10.352], [8.956, 8.503, 7.907], [0.058, 2.388, 10.457], [3.309, 8.229, 13.946], [6.138, 2.364, 9.301], [4.578, 7.365, 8.288], [5.369, 8.294, 6.02], [9.338, 4.465, 5.54], [8.0, 9.925, 12.028], [8.583, 6.984, 5.629], [2.973, 9.179, 6.761], [8.903, 3.118, 12.629], [1.333, 9.26, 6.718], [5.412, 1.902, 7.935], [4.557, 4.596, 15.125], [9.041, 8.372, 6.285], [4.229, 0.974, 11.997], [1.845, 1.586, 6.616], [8.61, 8.972, 13.17], [5.596, 4.886, 7.66], [4.783, 2.514, 11.937], [6.463, 9.954, 9.624], [3.397, 1.702, 6.207], [0.754, 2.048, 12.924], [3.217, 5.222, 8.4], [0.969, 8.95, 8.275], [6.674, 5.241, 5.4], [6.45, 7.716, 24.174], [7.394, 0.144, 14.964], [10.406, 5.978, 24.547], [1.603, 4.083, 19.282], [5.089, 7.825, 17.051], [9.532, 2.481, 20.882], [2.348, 9.474, 24.595], [5.153, 9.465, 24.544], [2.667, 4.218, 22.771], [10.447, 4.23, 22.584], [4.043, 9.512, 20.938], [6.653, 2.497, 20.341], [2.349, 5.968, 24.589], [7.922, 0.72, 22.783], [6.448, 0.717, 24.171], [7.594, 9.47, 24.6], [10.401, 4.382, 20.46], [10.453, 0.721, 22.587], [4.004, 5.913, 17.364], [10.398, 2.481, 24.538], [2.672, 0.719, 22.779], [4.418, 7.386, 14.853], [5.203, 7.711, 22.586], [7.925, 7.724, 22.79], [8.031, 9.372, 19.023], [3.209, 3.073, 17.216], [6.47, 6.548, 16.038], [5.196, 4.216, 22.578], [2.342, 2.473, 24.589], [1.769, 9.904, 17.504], [5.395, 0.652, 20.369], [9.342, 7.775, 18.906], [2.931, 2.476, 19.152], [10.455, 7.735, 22.595], [1.648, 7.584, 18.973], [7.919, 4.225, 22.778], [3.787, 5.968, 23.061], [7.59, 2.47, 24.589], [9.037, 5.974, 23.074], [1.199, 4.222, 24.167], [2.724, 5.91, 19.34], [5.202, 0.712, 22.583], [9.202, 9.399, 20.908], [5.152, 5.961, 24.539], [2.643, 9.515, 19.285], [9.174, 0.632, 18.97], [0.13, 7.644, 20.464], [5.485, 7.684, 20.415], [5.148, 2.469, 24.536], [1.964, 1.474, 15.452], [9.983, 0.269, 15.741], [1.205, 7.724, 24.177], [1.199, 0.722, 24.172], [4.001, 6.101, 20.887], [3.788, 9.469, 23.066], [7.594, 5.967, 24.598], [9.032, 2.474, 23.064], [6.54, 5.953, 20.45], [10.404, 9.482, 24.558], [3.783, 2.47, 23.06], [4.053, 2.405, 20.922], [5.324, 9.704, 16.646], [6.581, 9.416, 20.517], [8.081, 2.4, 18.811], [3.982, 0.675, 18.938], [6.445, 4.218, 24.166], [10.424, 0.578, 20.539], [9.041, 9.474, 23.078], [2.673, 7.721, 22.782], [5.634, 4.242, 20.534], [1.503, 1.212, 19.582], [9.188, 4.131, 18.807], [6.655, 0.578, 18.579], [1.274, 5.953, 20.793], [5.733, 5.859, 14.464], [4.106, 8.028, 18.864], [5.399, 2.265, 16.187], [9.3, 5.985, 20.968], [0.12, 6.947, 13.932], [1.218, 9.423, 20.681], [4.768, 4.092, 17.11], [2.87, 9.403, 14.941], [5.823, 6.536, 12.664], [4.204, 4.207, 19.142], [9.121, 7.207, 15.166], [6.578, 7.732, 18.482], [7.172, 4.602, 14.109], [8.886, 9.345, 15.191], [1.386, 10.307, 15.755], [2.134, 3.448, 14.254], [2.066, 7.298, 13.487], [9.066, 0.666, 11.862], [0.354, 8.815, 14.693], [6.492, 0.823, 16.476], [8.196, 9.084, 16.93], [8.365, 6.116, 17.526], [7.944, 2.019, 16.917], [0.577, 5.373, 14.677]]}, "structure_after_r2SCAN": {"cell_angstrom": [10.5, 10.5, 30.0], "elements": "O Si O O O O O O Si Si O O O Si O O O Si O O Si O O O Si Si O Si Si Si Si O O O O O O Si Si O Si O Si O O O O O Si Si O O O Si O O O Si O O Si O Si O O Si Si O O O O O Hf O O O Hf O O O O O O O O O Hf O Hf O O O O O O O Hf O O O O O Hf O Hf O O O Hf O Hf Hf Hf O O O Hf O Hf Hf O O O Hf Hf O Hf O Hf O O Hf O O O Hf O Hf Hf Hf O Hf O O O O Nb O O O Nb O Nb O O O O O O Nb Nb Ac O O O Nb O Ac O O", "tags": "11000011000111110101000110110001100010001001010111000100100101010110100021211122221122221212212211122111121222221212111121122122212211111212211111111111111111111111111111", "positions_angstrom": [[6.308, 2.413, 12.661], [0.374, 1.612, 9.145], [7.84, 9.416, 5.867], [8.157, 5.403, 7.657], [1.144, 0.239, 6.114], [3.814, 4.537, 5.855], [7.846, 9.386, 10.361], [6.825, 1.0, 9.827], [5.002, 1.686, 6.39], [2.759, 5.348, 6.817], [5.724, 2.92, 5.644], [3.805, 3.434, 12.597], [5.14, 9.485, 10.36], [4.982, 9.923, 11.932], [7.718, 6.886, 10.735], [6.511, 10.078, 12.433], [7.448, 3.324, 9.165], [9.339, 6.662, 10.687], [1.737, 1.59, 8.236], [4.115, 8.772, 12.622], [8.158, 5.497, 6.029], [0.932, 2.723, 5.916], [3.029, 6.828, 6.236], [9.454, 5.238, 9.793], [9.987, 1.928, 12.088], [9.995, 9.21, 8.92], [10.034, 8.063, 10.122], [7.437, 3.558, 12.753], [6.322, 9.556, 6.433], [4.019, 7.942, 6.851], [8.679, 4.283, 8.707], [5.34, 5.783, 10.169], [10.004, 6.382, 12.134], [1.177, 5.092, 6.716], [6.14, 9.698, 8.051], [0.122, 8.522, 5.871], [7.178, 4.52, 11.486], [4.744, 5.787, 8.713], [5.435, 4.437, 6.098], [9.903, 0.354, 8.969], [6.515, 5.956, 11.265], [5.652, 0.36, 5.773], [0.051, 3.935, 6.494], [6.545, 3.93, 18.002], [9.838, 3.474, 7.889], [5.058, 2.85, 10.352], [8.956, 8.503, 7.907], [0.097, 2.359, 10.481], [3.351, 8.105, 13.891], [6.152, 2.342, 9.304], [4.578, 7.365, 8.288], [5.369, 8.294, 6.02], [9.338, 4.465, 5.54], [8.054, 9.853, 11.979], [8.583, 6.984, 5.629], [2.973, 9.179, 6.761], [8.953, 3.062, 12.595], [1.333, 9.26, 6.718], [5.412, 1.902, 7.935], [4.602, 4.46, 15.073], [9.041, 8.372, 6.285], [4.287, 0.882, 12.016], [1.845, 1.586, 6.616], [8.718, 8.876, 13.057], [5.596, 4.886, 7.66], [4.822, 2.43, 11.944], [6.495, 9.937, 9.613], [3.397, 1.702, 6.207], [0.79, 1.901, 12.943], [3.217, 5.222, 8.4], [0.969, 8.95, 8.275], [6.674, 5.241, 5.4], [6.526, 7.538, 24.057], [7.462, 0.037, 14.825], [10.482, 5.799, 24.431], [1.679, 3.893, 19.18], [5.159, 7.693, 16.982], [9.593, 2.302, 20.773], [2.424, 9.295, 24.478], [5.229, 9.287, 24.427], [2.743, 4.04, 22.654], [10.523, 4.051, 22.467], [4.103, 9.353, 20.836], [6.726, 2.317, 20.278], [2.425, 5.79, 24.472], [7.999, 0.541, 22.666], [6.525, 0.538, 24.054], [7.671, 9.292, 24.484], [10.479, 4.201, 20.348], [10.53, 0.542, 22.47], [4.091, 5.766, 17.318], [10.475, 2.302, 24.421], [2.749, 0.54, 22.663], [4.442, 7.256, 14.808], [5.28, 7.532, 22.469], [8.001, 7.545, 22.673], [8.099, 9.216, 18.937], [3.269, 2.966, 17.098], [6.521, 6.4, 15.972], [5.272, 4.037, 22.461], [2.419, 2.294, 24.473], [1.791, 9.723, 17.432], [5.461, 0.49, 20.262], [9.441, 7.65, 18.76], [3.001, 2.284, 19.028], [10.531, 7.556, 22.478], [1.753, 7.41, 18.887], [7.995, 4.046, 22.661], [3.863, 5.789, 22.944], [7.666, 2.292, 24.472], [9.113, 5.795, 22.957], [1.275, 4.044, 24.051], [2.795, 5.71, 19.236], [5.278, 0.534, 22.466], [9.269, 9.223, 20.8], [5.228, 5.783, 24.423], [2.709, 9.352, 19.195], [9.252, 0.461, 18.87], [0.202, 7.47, 20.338], [5.563, 7.516, 20.307], [5.224, 2.29, 24.42], [2.051, 1.352, 15.478], [10.054, 0.184, 15.597], [1.281, 7.545, 24.061], [1.276, 0.544, 24.055], [4.08, 5.92, 20.766], [3.864, 9.291, 22.949], [7.671, 5.788, 24.482], [9.109, 2.295, 22.947], [6.613, 5.791, 20.34], [10.481, 9.303, 24.442], [3.859, 2.291, 22.943], [4.108, 2.224, 20.805], [5.419, 9.552, 16.533], [6.642, 9.25, 20.427], [8.16, 2.222, 18.737], [4.06, 0.507, 18.812], [6.521, 4.039, 24.049], [10.495, 0.402, 20.43], [9.117, 9.295, 22.961], [2.75, 7.543, 22.666], [5.72, 4.076, 20.419], [1.584, 1.03, 19.494], [9.296, 3.929, 18.685], [6.725, 0.432, 18.502], [1.344, 5.774, 20.674], [5.762, 5.737, 14.42], [4.197, 7.905, 18.765], [5.517, 2.136, 16.162], [9.372, 5.807, 20.829], [0.176, 6.849, 13.911], [1.276, 9.246, 20.577], [4.857, 3.929, 17.045], [2.929, 9.314, 14.846], [5.86, 6.468, 12.642], [4.277, 4.006, 19.042], [9.118, 7.144, 15.096], [6.672, 7.587, 18.382], [7.207, 4.493, 14.065], [8.943, 9.253, 15.106], [1.45, 10.188, 15.693], [2.17, 3.366, 14.298], [2.121, 7.155, 13.44], [9.085, 0.616, 11.815], [0.415, 8.667, 14.664], [6.592, 0.657, 16.39], [8.218, 9.098, 16.838], [8.439, 5.928, 17.455], [8.052, 1.828, 16.837], [0.584, 5.308, 14.744]]}, "run_times": ["melt and quench of 2 cells with the learned potential PET-MAD, 64 runs (170 atoms): 3,037 to 6,193 s each on 4 vCPUs (AMD EPYC, Intel Xeon).", "r²SCAN relaxation, 128 runs (170 atoms): 350 to 2,711 s each on 16 vCPUs (AMD EPYC, Intel Xeon).", "HSE06 single point, 4 runs (170 atoms): 1,071 to 3,193 s each on 16 vCPUs (AMD EPYC, Intel Xeon)."]}